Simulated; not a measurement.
{"formula": "CaLa2Te4", "space_group": "Cmcm", "property": "relaxed structure and formation energy", "method": {"name": "r²SCAN+rVV10", "program": "dft"}, "notes": ["A learned potential took the relaxation's first steps, and DFT finished it. No distortion of lower symmetry was looked for, except any that an order of spins or orbitals brings, so the crystal may be unstable against one.", "The values with spin–orbit coupling rest on a further run, with no atom moved. All the others leave it out.", "The hull is built from a list of measured and predicted phases of these elements, in the same method. Most of those were relaxed by a learned potential and then loosely by DFT, which in a few left the potential's cell as it was.", "A label such as Te1 counts that element's sites, in the structure's order.", "The formation energy is relative to fcc Ca, double hcp La and trigonal Te.", "Without spin–orbit coupling, a narrow gap in r²SCAN+rVV10 of a compound of Sb, Te, Hg or Tl can be too wide as well as too narrow.", "With spin–orbit coupling a gap in r²SCAN+rVV10 is usually too narrow, so it needn't be nearer the real one than the gap without."], "structure": {"cell": {"a": 4.485, "b": 14.909, "c": 15.435}, "sites": [["Ca", "4c", 0, 0.1171, 0.25], ["La", "8f", 0, 0.3655, 0.073], ["Te", "4a", 0, 0, 0], ["Te", "4c", 0, 0.47, 0.25], ["Te", "8f", 0, 0.2782, 0.6224]], "relaxed_in": "r²SCAN+rVV10", "before_relaxation": {"source": "a calculated one from the Alexandria database", "space_group": "Cmcm", "cell": {"a": 4.508, "b": 14.983, "c": 15.53}, "sites": [["Ca", "4c", 0, 0.1169, 0.25], ["La", "8f", 0, 0.3657, 0.0729], ["Te", "4a", 0, 0, 0], ["Te", "4c", 0, 0.4702, 0.25], ["Te", "8f", 0, 0.2775, 0.6219]]}}, "values": {"formation_energy_eV_per_atom": -1.786, "energy_above_hull_meV_per_atom": 111, "cohesive_energy_eV_per_atom": 4.74, "band_gap_eV": 1.03, "gap_is_direct": false, "least_direct_gap_eV": 1.22, "density_g_per_cm3": 5.33, "volume_Å3_per_atom": 36.86, "magnetic_order": "none", "formation_energy_with_spin_orbit_eV_per_atom": -1.78, "band_gap_with_spin_orbit_eV": 0.87, "least_direct_gap_with_spin_orbit_eV": 1.14, "dimensions_of_bonding": 3, "is_polar": false, "nearest_neighbours_Å": {"Ca–Te": 3.14, "La–Te": 3.15}, "neighbours": {"Ca": "6 Te (2 at 3.14 and 4 at 3.37 Å) [CaTe₆ trigonal prism]", "La": "6 Te at 3.15 to 3.29 Å [LaTe₆ octahedron, angles 86 to 97°]", "Te1": "4 La at 3.21 Å", "Te2": "2 Ca at 3.14 Å and 2 La at 3.15 Å", "Te3": "3 La (2 at 3.19 and 1 at 3.29 Å) and 2 Ca at 3.37 Å"}, "lowest_mixture_of_other_formulas": [{"formula": "La2Te3", "space_group": "Pnma", "share_of_atoms": 0.714, "formation_energy_eV_per_atom": -1.885, "structure_is_by_analogy": true}, {"formula": "CaTe", "space_group": "Fm-3m", "share_of_atoms": 0.286, "formation_energy_eV_per_atom": -1.927, "structure_is_from": "the Materials Project"}], "energy_above_that_mixture_meV_per_atom": 111}, "notes_on_the_results": {"notes": ["Through its 6 Te, Ca shares faces with 2 Ca, edges with 2 La, and corners with 12 La. Through its 6 Te, La shares edges with 1 Ca and 5 La, and corners with 6 Ca and 3 La (La–Te–La 121 to 180°).", "Another structure of this formula, one from the Materials Project in space group I-42d, lies 92 meV per atom below the crystal. That structure has a formation energy of −1.878 eV per atom and 32.1 Å³ per atom, and is listed with 14 atoms in its primitive cell. On its own mesh of k-points, that structure's gap is 1.6 eV in r²SCAN+rVV10.", "No moments survive from a start with parallel spins.", "The band gap is indirect, from Γ to the zone-boundary point k = (0, 1, 0). The least direct gap lies at the zone-boundary point k = (0, 1, 0). Here k is in the reciprocal axes of the conventional cell."], "on_the_method": {"known_error": "On compounds with a large volume per atom in our tests, it missed measured formation enthalpies by 0.06 eV per atom and volumes by 1.7% on average. Its competing phases and elements may have used any of our builds. Put on one zero, their energies agreed within 0.13 meV per atom in nine of ten, but about one magnetic run in fifty ended in another state."}}, "run_times": {"relaxation_and_ground_state": ["The learned potential PET-MAD, first guess at the structure, which DFT may not use (14 atoms): 13 s on 4 vCPUs (Intel Xeon).", "r²SCAN+rVV10 single point, 2 runs (14 atoms): 14 s (12 k-points) and 49 s (24 k-points, spin-polarised) on 4 vCPUs (Intel Xeon).", "r²SCAN+rVV10 relaxation, 2 runs (14 atoms): 9 s (24 k-points, 6 steps) and 23 s (80 k-points, 2 steps) on 16 vCPUs.", "r²SCAN+rVV10 single point with band energies (14 atoms, 24 k-points, bands at 28 k-points): 13 s on 16 vCPUs (Intel Xeon).", "r²SCAN+rVV10 single point with band energies (14 atoms, 24 k-points, bands at 8 k-points): 27 s on 4 vCPUs (Intel Xeon).", "r²SCAN+rVV10+SOC single point with band energies, 2 runs (14 atoms, 12 k-points): 17 s (with a search for the band edges over many further k-points) and 27 s (bands at 10 k-points) on 16 vCPUs.", "Together these used 31 vCPU-minutes."]}}